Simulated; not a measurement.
{"subject": "Diffusion of one Ir adatom on bare RuAl(110)", "series": ["Adatoms on bare RuAl(110), in which the adatom changes", "Ir adatoms on bare faces of compounds and semiconductors, in which the substrate changes"], "substrate": "The cell has Al₃₂Ru₃₂ and one adatom, in 11.91 × 10.31 Å at 125°, and is 21.8 Å high. The slab was cut from the bulk crystal, with 4 atomic layers. The lowest 2 are held at the bulk's places. Its lattice constants are r²SCAN+rVV10's. In r²SCAN+rVV10 this slab is slightly lower with weak magnetic moments, which may be an artefact of the functional. The clean slab was relaxed in each semilocal method, also from one random shake, which found nothing lower by over 0.02 eV.", "method": {"rev-vdW-DF2": "Plane-wave PAW in the DFT code, with a cutoff of 420 eV (the middle of a smooth one), 3 × 3 k-points centred on Γ, Gaussian smearing of 0.15 eV extrapolated to zero, and a dipole correction. Sites and saddles were run without spin, unless a test of each found a lower magnetic state. Each site and saddle is converged to 0.03 eV/Å on DFT's own forces, and each saddle's DFT curvature along its path is negative or nearly zero, unless a doubt says otherwise. Forces had an SCF tolerance of 1e-6 eV an atom, which is looser than the default. Each energy had the default, and the program's search for lower electronic states. In a magnetic slab that search keeps the order of the slab's moments.", "r²SCAN+rVV10": "Converged in the same way in the same cell, with a cutoff of 570 eV. rev-vdW-DF2's points didn't give its barriers, so it had a search of its own, from those paths.", "RPBE": "Converged in the same way in the same cell, with a cutoff of 420 eV. Its points began at rev-vdW-DF2's, and it had no search of its own for other sites or paths.", "search": "The learned potential PET-MAD-S v1.6.0 and then PET-OMat-S v1.0.0, corrected to this case's 19 rev-vdW-DF2 points, proposed the structures. From 9 unlike places it found 3 sites and traced 5 paths between sites. Exchange with the surface's atoms isn't covered. Every energy here is DFT's, but which sites a saddle joins, and the stability of each point in other directions, rest on that corrected potential.", "left_out": "The energies have no zero-point or thermal part, and no spin–orbit coupling. The cell is neutral, and the surface has no defects but those named."}, "known_errors": ["Against 87 measured barriers on flat faces, mostly of metals, r²SCAN+rVV10's median error is 26% (0.08 eV), more often too high than too low, which misses our mark of 20%. Between cases that share an adatom or a substrate and differ by over 0.1 eV, it has the right order in 169 of 186 pairs, with a mean error of 47% of the mean difference. The measurements have errors too, and those of different laboratories sometimes differ severalfold. Only 9 of them aren't on metals (Ge(001), Si(001), TiO2(110), graphene), and there the median error is 31% (0.09 eV), or 26% in PBEsol.", "Against 26 measured adsorption energies of metal atoms, nearly all on metals, r²SCAN+rVV10's median error is 26% (0.53 eV; always guessing the measured median gives 15%), and it binds too strongly in 21. That misses our mark of 10%.", "A harder search from other starts, begun on another potential, was made for 19 random cases of this sort (4 slower ones, on the less symmetric faces above all, had not ended, and may do worse). It changed 1 of 18 barriers by over 0.03 eV (+0.12 eV), and 3 more had a value in only one of the searches. Rearranged structures are only met by chance, and it met one over 0.1 eV below the usual search's lowest in 4 of those cases. In one its lowest site was 0.1 eV (3%) lower.", "Thicker or wider slabs of this sort weren't tried with an adatom."], "meanings": "An adsorption energy is from the clean slab and the free atom, and is negative where the atom binds. A barrier for hopping is the highest saddle on the lowest route that was found from the adatom's lowest site to a copy of it, less that site's energy. A structure counts as rearranged, and not as a site, if an atom of the slab has left its place, or if the adatom lies over 2 Å below where it would touch the slab from above (by covalent radii).", "doubts": ["Some of these results are doubtful; see the notes after them."], "energies_eV": {"barrier for hopping, in the easiest direction": {"rev-vdW-DF2": 0.671, "r²SCAN+rVV10": 0.665, "RPBE": 0.632}, "adsorption energy": {"rev-vdW-DF2": -6.353, "r²SCAN+rVV10": -6.061, "RPBE": -5.345}}, "agreement_between_methods": ["The barrier for hopping spans 0.039 eV among these 3 methods, or 6% of their mean size.", "The adsorption energy spans 1.008 eV among these 3 methods, or 17% of their mean size.", "They agree on the sign of each energy that more than one of them gives."], "rates_per_second": {"about": "At 25, 100, 250 and 400 °C, for crossing one copy of that saddle from the site that its barrier counts from, by transition-state theory with no tunnelling or recrossing. Every method takes rev-vdW-DF2's prefactors, which treat the adatom alone, on a held slab, as a quantum harmonic oscillator. The prefactors haven't been checked against measurements, and an error of 0.1 eV in a barrier changes a rate 49-fold at 25 °C and 5.6-fold at 400 °C.", "hopping, in the easiest direction": {"prefactor": "2.1e12, 2.1e12, 2.1e12, 2.1e12 (from vibrations of 2.1, 3.0 and 4.9 THz at the site, and 3.1 and 4.8 THz across the saddle)", "rev-vdW-DF2": "9.4e0, 1.8e3, 7.1e5, 2.0e7", "r²SCAN+rVV10": "1.2e1, 2.2e3, 8.1e5, 2.2e7", "RPBE": "4.3e1, 6.0e3, 1.7e6, 3.8e7", "fastest_over_slowest": "4.6, 3.4, 2.4, 2"}}, "routes_in_rev-vdW-DF2": {"barrier for hopping, in the easiest direction": "Routes of this height span the whole plane. On the corrected potential one of them has 1 move, of 3.0 Å, and advances by (3.0, 0.0) Å."}, "sites_and_saddles_in_rev-vdW-DF2": {"lowest site": {"nearest_neighbours_A": "2 Ru at 2.39, 1 Al at 2.44", "height_over_the_clean_slab's_outermost_atom_A": 1.77, "most_displaced_atom_of_the_slab": "Al, by 0.19 Å", "adatom's_Bader_charge_e": -0.79, "adatom's_Hirshfeld_moment_muB": 0.0, "change_in_the_work_function_eV": -0.14, "atoms_around_the_adatom_A": "Ir 0.00 0.00 0.00; Ru 1.54 -0.50 -1.76; Ru -1.54 -0.50 -1.76; Al 0.00 1.78 -1.68; Al 0.00 -2.61 -1.72; Al -2.98 1.66 -1.77; Al 2.98 1.66 -1.77; Al 0.00 -0.49 -3.91"}, "saddle of the hop": {"energy_over_the_lowest_site_eV": 0.671, "nearest_neighbours_A": "1 Al at 2.32, 1 Ru at 2.36", "height_over_the_clean_slab's_outermost_atom_A": 1.73, "most_displaced_atom_of_the_slab": "Al, by 0.25 Å", "adatom's_Bader_charge_e": -1.04, "adatom's_Hirshfeld_moment_muB": 0.0, "change_in_the_work_function_eV": -0.07, "adatom's_rough_share_of_the_motion_along_the_path": 0.83, "atoms_around_the_adatom_A": "Ir 0.00 0.00 0.00; Al -0.97 0.95 -1.88; Ru 0.69 -1.39 -1.78; Al 2.00 0.84 -1.57; Ru -2.28 -1.30 -1.66; Ru 0.59 2.96 -1.74; Al -0.88 -3.46 -1.73; Ru 0.62 0.75 -3.85; Ru 3.49 -1.33 -1.81; Al -0.90 -1.34 -3.86"}, "other site 1": {"energy_over_the_lowest_site_eV": 0.014, "nearest_neighbours_A": "1 Ru at 2.39, 1 Ru at 2.40, 1 Al at 2.58, 1 Al at 2.60", "height_over_the_clean_slab's_outermost_atom_A": 1.63, "most_displaced_atom_of_the_slab": "Ru, by 0.22 Å", "adatom's_Bader_charge_e": -1.0, "adatom's_Hirshfeld_moment_muB": 0.0, "change_in_the_work_function_eV": -0.08, "atoms_around_the_adatom_A": "Ir 0.00 0.00 0.00; Ru 1.71 -0.02 -1.68; Ru -1.71 -0.02 -1.68; Al 0.00 2.08 -1.53; Al 0.00 -2.11 -1.53; Al 0.00 -0.02 -3.79; Al 3.01 2.19 -1.61; Al -3.01 2.20 -1.61; Al -3.01 -2.23 -1.61; Al 3.01 -2.23 -1.61"}}, "in_the_other_searches": {"r²SCAN+rVV10": {"lowest site": {"nearest_neighbours_A": "2 Ru at 2.38, 2 Al at 2.55", "size_of_the_adatom's_moment_muB": 0.59}, "saddle of the easiest hop": {"nearest_neighbours_A": "1 Al at 2.31, 1 Ru at 2.35", "size_of_the_adatom's_moment_muB": 0.93}}}, "clean_surface": {"work_function_eV": {"rev-vdW-DF2": 4.91, "r²SCAN+rVV10": 4.83, "RPBE": 4.59}, "top_layer's_d_band_centre_from_the_Fermi_level_eV": {"rev-vdW-DF2": {"Ru": -0.86}}, "largest_Hirshfeld_moment_of_an_atom_muB": {"rev-vdW-DF2": 0.0, "r²SCAN+rVV10": 0.32, "RPBE": 0.0}}, "free_atom": {"moment_muB": {"rev-vdW-DF2": 3.0, "r²SCAN+rVV10": 3.0, "RPBE": 3.0}}, "notes_on_the_results": {"doubts": ["For the lowest site, the program warned in r²SCAN+rVV10 that a lower magnetic order may exist.", "The clean slab is magnetic in r²SCAN+rVV10 (up to 0.32 μB on an atom), but not in rev-vdW-DF2 and RPBE. That magnetism may be an error of the functional, which its values then carry."]}, "run_times": ["r²SCAN+rVV10 relaxation of a clean slab (64 atoms): 1,254 s on 16 vCPUs (AMD EPYC).", "rev-vdW-DF2 relaxation of a clean slab, 2 runs (64 atoms): 90 to 283 s each on 16 vCPUs (AMD EPYC).", "search for sites and paths on the learned potential PET-MAD-S v1.6.0 (65 atoms): 156 s on 8 vCPUs (AMD EPYC).", "rev-vdW-DF2 single points that steer the search in the DFT code, 6 runs (65 atoms): 28 to 156 s each on 16 vCPUs (AMD EPYC, Intel Xeon, Intel Xeon 6975P-C).", "search for sites and paths on the learned potential PET-OMat-S v1.0.0, corrected to the DFT points so far, 6 runs (65 atoms): 201 to 332 s each on 8 vCPUs (AMD EPYC, Intel Xeon).", "rev-vdW-DF2 points that settle a minimum, and its search for lower states, in the DFT code, 2 runs (65 atoms): 312 to 511 s each on 16 vCPUs (Intel Xeon, Intel Xeon Platinum 8488C).", "rev-vdW-DF2 points that settle a saddle, and its search for lower states, in the DFT code (65 atoms): 199 s on 16 vCPUs (AMD EPYC).", "rev-vdW-DF2 single point of a clean slab, with the search for lower states, in the DFT code (64 atoms): 183 s on 16 vCPUs (AMD EPYC).", "rev-vdW-DF2 states of a free atom in the DFT code (1 atoms): 164 s on 8 vCPUs (AMD EPYC).", "rev-vdW-DF2 single points for the adatom's vibrations in the DFT code, 2 runs (65 atoms): 106 to 114 s each on 16 vCPUs (AMD EPYC, AMD EPYC 9R45).", "r²SCAN+rVV10 single point of a clean slab, with the search for lower states, in the DFT code (64 atoms): 693 s on 16 vCPUs (Intel Xeon).", "r²SCAN+rVV10 states of a free atom in the DFT code (1 atoms): 242 s on 8 vCPUs (AMD EPYC).", "r²SCAN+rVV10 points that settle a minimum, and its search for lower states, in the DFT code, 3 runs (65 atoms): 1,053 to 3,111 s each on 16 vCPUs (AMD EPYC 9755, Intel Xeon).", "r²SCAN+rVV10 points that settle a saddle, and its search for lower states, in the DFT code (65 atoms): 1,652 s on 16 vCPUs (AMD EPYC 9755).", "r²SCAN+rVV10 single points that steer the search in the DFT code, 3 runs (65 atoms): 305 to 1,209 s each on 16 vCPUs (Intel Xeon, Intel Xeon 6975P-C).", "RPBE relaxation of a clean slab, 2 runs (64 atoms): 79 to 199 s each on 16 vCPUs (AMD EPYC).", "RPBE single point of a clean slab, with the search for lower states, in the DFT code (64 atoms): 186 s on 16 vCPUs (AMD EPYC).", "RPBE states of a free atom in the DFT code (1 atoms): 49 s on 8 vCPUs (AMD EPYC).", "RPBE points that settle a minimum, and its search for lower states, in the DFT code, 2 runs (65 atoms): 278 to 290 s each on 16 vCPUs (AMD EPYC, AMD EPYC 9755).", "RPBE points that settle a saddle, and its search for lower states, in the DFT code (65 atoms): 189 s on 16 vCPUs (AMD EPYC)."]}